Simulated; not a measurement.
{"formula": "Na2CO3", "space_group": "P6_3/mmc", "property": "relaxed structure and formation energy", "method": {"name": "r²SCAN", "program": "dft", "known_error": "On oxides and halides in our tests, it missed measured formation enthalpies by 0.07 eV per atom and volumes by 1% on average. Its competing phases and elements may have used any of our builds. Put on one zero, their energies agreed within 0.13 meV per atom in nine of ten, but about one magnetic run in fifty ended in another state."}, "notes": ["A learned potential took the relaxation's first steps, and DFT finished it. No distortion of lower symmetry was looked for, except any that an order of spins or orbitals brings, so the crystal may be unstable against one.", "The hull is built from a list of measured and predicted phases of these elements, in the same method. Most of those were relaxed by a learned potential and then loosely by DFT, which in a few left the potential's cell as it was.", "A label such as Na1 counts that element's sites, in the structure's order.", "The formation energy is relative to bcc Na, graphite and O₂ molecules.", "A real form can lie above another if it is made at high pressure or temperature. DFT can also misrank two forms, as r²SCAN puts rutile above anatase, and hcp Co above bcc.", "The gap in r²SCAN is typically 20 to 30% too narrow, by our tests."], "caution": "Some of these results are doubtful; see the notes after them.", "values": {"formation_energy_eV_per_atom": -1.85, "energy_above_hull_meV_per_atom": 27, "cohesive_energy_eV_per_atom": 4.9, "band_gap_eV": 3.98, "gap_is_direct": true, "least_direct_gap_eV": 3.98, "density_g_per_cm3": 2.44, "volume_Å3_per_atom": 12.04, "magnetic_order": "none", "dimensions_of_bonding": 3, "is_polar": false, "nearest_neighbours_Å": {"C–O": 1.29, "Na–O": 2.31}, "neighbours": {"Na1": "6 O at 2.31 Å [NaO₆ octahedron, angles 81 to 99°]", "Na2": "6 O at 2.62 Å and 5 C (3 at 3.01 and 2 at 3.07 Å)", "C": "3 O at 1.29 Å and 5 Na (3 at 3.01 and 2 at 3.07 Å)", "O": "1 C at 1.29 Å and 4 Na (2 at 2.31 and 2 at 2.62 Å)"}, "shortest_distances_of_other_pairs_Å": {"Na–Na": 3.07}, "lowest_mixture_of_other_formulas": [{"formula": "Na2C2O5", "space_group": "P-1", "share_of_atoms": 0.5, "formation_energy_eV_per_atom": -1.72, "structure_is_from": "our own calculations"}, {"formula": "Na4CO4", "space_group": "C2", "share_of_atoms": 0.5, "formation_energy_eV_per_atom": -1.563, "structure_is_from": "the Materials Project"}], "energy_above_that_mixture_meV_per_atom": -209}, "measured": ["The measured melting point is 1131 K (quoted by Wang et al., Scientific Reports, 2020).", "The measured heat of fusion is 4.94 kJ per mole of atoms, at 1,123 K (quoted by Alturki, RSC Advances, 2026).", "Measured on Na2CO3 (C2/m): cohesive energy 2809.5 kJ/mol, or 4.8531 eV per atom (298 K).", "Measured on Na2CO3 (C2/m): cohesive energy 2809.5 kJ/mol (298 K).", "Measured on Na2CO3 (C2/m): cohesive energy 2809.5 kJ/mol (enthalpy of atomisation at 298.15 K).", "Measured on Na2CO3 (monoclinic, C2/m): density 2.533 g/cm³ (293 K).", "Measured on Na2CO3 (C2/m): density 2.533 g/cm³.", "Measured on Na2CO3 (α): formation enthalpy -1130.7 kJ/mol, or -1.9531 eV/atom (298 K).", "Measured on Na2CO3 (C2/m): formation enthalpy -1131 kJ/mol (298 K).", "Measured on Na2CO3 (α): formation enthalpy -1130.7 kJ/mol (298 K).", "Measured on Na2CO3 (C2/m): volume 11.52 Å³/atom (diffraction)."], "structure": {"cell": {"a": 5.216, "c": 6.132}, "sites": [["Na", "2a", 0, 0, 0], ["Na", "2c", "1/3", "2/3", 0.25], ["C", "2d", "1/3", "2/3", 0.75], ["O", "6h", 0.809, 0.618, 0.25]], "relaxed_in": "r²SCAN", "before_relaxation": {"source": "a calculated one from the Materials Project", "space_group": "P6_3/mmc", "cell": {"a": 5.211, "c": 6.073}, "sites": [["Na", "2a", 0, 0, 0], ["Na", "2c", "1/3", "2/3", 0.25], ["C", "2d", "1/3", "2/3", 0.75], ["O", "6h", 0.8096, 0.6192, 0.25]]}}, "notes_on_the_results": {"notes": ["In a separate calculation of its elastic constants at 0 K, a strain lowered the structure's energy, so it came out mechanically unstable. These values are for it undistorted.", "Through its 6 O, Na1 shares faces with 2 Na, edges with 6 Na, and corners with 6 C. Through its 6 O, Na2 shares edges with 6 Na and 3 C, and corners with 6 Na (Na–O–Na 170°). Through its 3 O, C shares edges with 3 Na, and corners with 6 Na.", "The crystal lies 27 meV per atom above another structure of this formula, one built by analogy with a form of K₂CO₃, in space group P2_1/c. That structure has a formation energy of −1.877 eV per atom and 11.2 Å³ per atom, and is listed with 24 atoms in its primitive cell. On its own mesh of k-points, that structure's gap is 5.0 eV in r²SCAN.", "The relaxed crystal is itself among the listed phases, one from the Materials Project, and the Materials Project or the COD lists a sample in its space group.", "No moments survive from a start with parallel spins.", "The band gap is direct, at Γ."]}, "run_times": {"relaxation_and_ground_state": ["r²SCAN single point, 2 runs (12 atoms): 9 s (100 k-points, spin-polarised) and 9 s (294 k-points) on 4 vCPUs (AMD EPYC).", "r²SCAN relaxation (12 atoms, 100 k-points, 5 steps): 10 s on 4 vCPUs (AMD EPYC).", "r²SCAN single point with band energies, 2 runs (12 atoms, 100 k-points): 6 s (bands at 3 k-points) and 9 s (bands at 58 k-points) on 4 vCPUs (AMD EPYC).", "Together these used 2.9 vCPU-minutes."]}}